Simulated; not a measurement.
{"material": "amorphous SiO₂/largely crystalline HfO₂ with an oxide layer of 75% Ta and 25% Zr", "family": "dipole layers between amorphous silica and largely crystalline hafnia", "design": {"dopant": "Zr", "codopant": "Ta", "share": 75}, "added_cations_1e14_per_cm2": {"Ta": 5.44, "Zr": 1.81}, "method": "Learned potentials made this structure. NEP89 quenched the two films, and PET-MAD relaxed them, and then, with every mass set to 25 u, melted the middle of the stack at 5000 K, held it at 3200 K for 4.5 ps, cooled it to 1400 K in 9 ps and then to 100 K, and relaxed it. r²SCAN at 500 eV (PAW, Γ point, dipole correction) then relaxed it for up to 12 steps, towards 0.12 eV/Å. Atoms tagged 0 stayed where the potentials put them, and those tagged 2 moved as one body. The undoped stacks' and crystalline oxides' values were calculated beforehand in the DFT code, with the same PAW files. A threshold shift is the vacuum step of a blank, which is the same stack with a layer of HfO₂, less this stack's.", "check_against_measurements": "This method missed its check: for six elements, differences between mean shifts were 0.32 V off, where 0.25 was allowed and predicting no change gives 0.44. That supports a large change's direction, and not its size. The other quantities are unchecked. No measured shift was compared for Zr.", "limits": "There is no silicon channel, gate metal or fixed charge, and the layer was put at the interface by hand. The potentials have no explicit long-range electrostatics. PET-MAD's energies favour large dipoles more than r²SCAN's do, so it probably exaggerates differences between layers. The slab's free faces can set its gap. The melt's height is fixed by an assumed volume for each oxide, which the added thickness mostly repeats.", "note": "This is one small glass. Its step scatters from glass to glass by 0.6 to 1.2 V, depending on the layer, so only the mean of many is a prediction. A state's shares are as the DFT code divides it among the atoms, and another division would give other shares.", "zero_of_the_shifts": "The blank only adds HfO₂ to HfO₂, which should shift nothing, yet its vacuum step lies 0.26 ± 0.05 V from that of the stack with no layer, for an unknown cause. So the zero of these shifts is unsure by about that much, and those from the blank were mostly more negative than the measured ones. This layer's mean shift is negative from the blank and positive from the stack with no layer, so the calculation doesn't show which way it moves a threshold.", "threshold_shift_of_all_cells_V": {"mean": -0.092, "standard_error": 0.071, "cells": 126, "mean_from_the_stack_with_no_layer": 0.18}, "r2SCAN": {"vacuum_step_hafnia_less_silica_eV": -0.933, "slab_gap_eV": 3.388, "highest_filled_state_shares": {"Si": 0.0, "O": 0.95, "Hf": 0.04, "Zr": 0.0, "Ta": 0.0}, "lowest_empty_state_shares": {"Si": 0.0, "O": 0.33, "Hf": 0.02, "Zr": 0.0, "Ta": 0.64}, "threshold_shift_V": -1.088, "largest_force_left_eV_per_angstrom": 0.112, "dopants": {"Ta": {"effective_coordination_number": 4.81, "oxygen_bond_angstrom": 1.92, "share_of_its_oxygens_on_Si": 0.3, "share_of_its_oxygens_on_Hf": 0.43}, "Zr": {"effective_coordination_number": 5.39, "oxygen_bond_angstrom": 2.071, "share_of_its_oxygens_on_Si": 0.17, "share_of_its_oxygens_on_Hf": 0.67}}, "Si_O_Si_bridges": 42, "oxygens_on_one_Si": 12, "O_O_bonds": 0}, "structure_from_the_learned_potentials": {"cell_angstrom": [10.5, 10.5, 30.0], "elements": "Si O O Si O O Si O O O O O O O O O O O Si Si O Si O O O O Si Si O O Si O O Si Si O Si O Si Si O O O O Si Si O O O O O O O Si Si O O O Si Si Si O O Si O O O Si O O O Si O Hf Hf O Hf O O O Hf O O Hf O O O O O O Hf Hf Hf O O O O Hf O Hf Hf O O Hf Hf O O Hf O Hf Hf O Hf O Hf O Hf O O O O O Hf O O Hf O O O Hf O O O O O O O O O O O Hf O Hf O Zr O Ta O O Ta O O O O O O O O O O Ta Ta Ta Ta O Zr O O O O", "tags": "110110010111001001101111011001000100010100000111100100100011011010001010111222122112212221121211222211121221122221121111221122121121211221221112111111111111111111111111111", "positions_angstrom": [[6.063, 2.237, 13.607], [3.298, 6.595, 10.068], [6.627, 9.704, 5.625], [9.63, 2.436, 12.229], [4.587, 8.272, 12.375], [6.718, 4.893, 7.819], [4.509, 2.993, 8.532], [5.878, 2.937, 9.394], [7.6, 8.615, 7.917], [0.306, 2.655, 13.359], [4.083, 6.461, 14.501], [7.438, 0.044, 10.112], [5.556, 5.339, 5.482], [1.045, 4.351, 6.142], [3.575, 10.142, 10.205], [8.348, 3.036, 8.482], [1.243, 9.675, 5.756], [7.485, 4.733, 10.405], [1.951, 6.322, 10.961], [0.204, 8.68, 6.532], [3.053, 8.79, 14.307], [7.45, 0.311, 11.742], [2.141, 0.198, 12.499], [0.818, 7.344, 10.4], [4.457, 6.346, 7.601], [6.311, 1.362, 12.246], [3.536, 7.545, 13.382], [7.862, 9.688, 6.702], [9.864, 2.401, 6.445], [1.499, 4.729, 10.74], [4.021, 10.445, 8.642], [7.293, 3.114, 6.034], [2.915, 6.08, 5.508], [1.128, 3.204, 10.12], [3.371, 5.82, 8.664], [4.822, 3.277, 6.952], [7.117, 3.914, 9.062], [8.904, 0.959, 12.188], [1.555, 5.878, 6.398], [6.086, 8.139, 11.785], [3.652, 4.265, 9.081], [3.831, 10.454, 5.521], [1.917, 5.953, 7.979], [3.85, 1.557, 8.731], [6.113, 4.17, 6.48], [2.209, 0.346, 10.89], [6.35, 8.221, 10.172], [7.767, 8.647, 18.278], [6.03, 3.836, 13.121], [1.891, 1.73, 6.374], [5.171, 9.845, 7.66], [2.101, 1.965, 10.584], [8.015, 0.734, 7.19], [0.844, 2.901, 6.879], [7.667, 1.226, 16.061], [9.223, 9.119, 6.024], [2.683, 10.059, 7.806], [0.941, 3.118, 8.492], [0.184, 8.701, 9.745], [7.623, 9.0, 9.521], [2.395, 0.167, 6.319], [2.391, 6.742, 12.487], [7.059, 9.335, 12.39], [8.362, 2.306, 7.011], [0.901, 10.019, 10.361], [4.749, 7.971, 5.602], [0.517, 7.113, 6.141], [4.431, 6.442, 5.987], [9.094, 8.575, 10.085], [0.293, 8.938, 8.139], [10.202, 2.803, 10.77], [5.069, 9.499, 6.061], [1.43, 10.168, 16.67], [6.473, 1.994, 20.439], [0.388, 1.436, 16.987], [3.741, 9.091, 22.699], [4.859, 7.343, 22.988], [6.224, 0.34, 24.46], [2.876, 9.054, 18.902], [3.74, 5.596, 22.699], [4.856, 0.342, 22.985], [0.38, 8.874, 14.827], [2.757, 2.448, 17.984], [7.522, 9.085, 24.088], [3.741, 2.094, 22.697], [10.381, 7.422, 20.839], [8.992, 5.589, 22.7], [6.268, 2.086, 22.502], [8.666, 0.336, 24.51], [5.365, 9.172, 18.71], [6.646, 9.182, 20.379], [2.274, 9.09, 24.092], [1.117, 5.494, 20.4], [3.417, 3.844, 24.512], [7.289, 2.305, 17.192], [5.151, 2.173, 18.916], [8.666, 3.834, 24.509], [4.856, 3.845, 22.985], [8.671, 7.338, 24.516], [7.519, 2.085, 24.086], [3.905, 0.396, 18.85], [4.682, 2.022, 14.377], [9.223, 0.774, 16.155], [2.271, 2.092, 24.087], [3.936, 7.36, 19.133], [0.975, 3.842, 24.461], [8.993, 9.085, 22.699], [1.257, 9.154, 20.312], [7.728, 7.402, 20.567], [10.11, 7.337, 22.991], [10.106, 3.837, 22.986], [1.022, 9.081, 22.508], [7.522, 5.586, 24.088], [10.464, 5.426, 14.745], [3.713, 2.292, 16.125], [3.423, 7.344, 24.518], [0.874, 2.087, 20.398], [5.173, 7.31, 20.743], [4.824, 4.162, 16.749], [7.606, 0.376, 20.255], [6.27, 9.084, 22.504], [6.229, 7.338, 24.462], [3.885, 3.835, 19.123], [2.299, 3.802, 20.296], [6.225, 3.84, 24.46], [2.271, 5.593, 24.091], [7.301, 1.87, 14.607], [1.018, 2.086, 22.504], [7.826, 4.807, 16.062], [6.858, 4.168, 17.752], [6.269, 5.588, 22.503], [4.147, 0.537, 16.851], [1.019, 5.586, 22.506], [10.349, 3.857, 20.939], [10.372, 1.868, 18.747], [3.417, 0.344, 24.51], [8.991, 2.085, 22.696], [2.14, 7.111, 16.401], [0.98, 7.337, 24.467], [0.976, 0.342, 24.461], [10.494, 0.232, 20.92], [6.667, 5.609, 20.422], [5.065, 0.265, 20.774], [10.107, 0.336, 22.986], [5.056, 3.836, 20.919], [1.799, 10.258, 14.384], [8.31, 6.062, 13.506], [0.832, 3.804, 14.835], [9.674, 7.251, 16.685], [7.815, 5.798, 18.572], [0.77, 8.345, 16.623], [6.759, 10.335, 16.232], [6.363, 6.586, 12.101], [1.887, 1.766, 15.295], [4.866, 7.272, 17.046], [0.096, 5.766, 18.793], [10.424, 3.286, 16.295], [5.396, 5.337, 18.922], [2.322, 0.638, 20.082], [3.065, 5.618, 18.223], [7.265, 7.555, 15.713], [8.667, 6.223, 15.33], [6.456, 8.669, 17.007], [3.68, 5.857, 16.288], [7.294, 4.949, 12.3], [0.228, 8.719, 18.544], [9.258, 7.193, 19.045], [7.377, 3.671, 19.76], [8.577, 3.58, 12.601], [2.574, 4.339, 15.466], [2.397, 7.148, 20.42]]}, "structure_after_r2SCAN": {"cell_angstrom": [10.5, 10.5, 30.0], "elements": "Si O O Si O O Si O O O O O O O O O O O Si Si O Si O O O O Si Si O O Si O O Si Si O Si O Si Si O O O O Si Si O O O O O O O Si Si O O O Si Si Si O O Si O O O Si O O O Si O Hf Hf O Hf O O O Hf O O Hf O O O O O O Hf Hf Hf O O O O Hf O Hf Hf O O Hf Hf O O Hf O Hf Hf O Hf O Hf O Hf O O O O O Hf O O Hf O O O Hf O O O O O O O O O O O Hf O Hf O Zr O Ta O O Ta O O O O O O O O O O Ta Ta Ta Ta O Zr O O O O", "tags": "110110010111001001101111011001000100010100000111100100100011011010001010111222122112212221121211222211121221122221121111221122121121211221221112111111111111111111111111111", "positions_angstrom": [[6.038, 2.012, 13.513], [3.251, 6.541, 10.088], [6.627, 9.704, 5.625], [9.567, 2.171, 12.13], [4.518, 8.035, 12.257], [6.718, 4.893, 7.819], [4.509, 2.993, 8.532], [5.878, 2.941, 9.393], [7.6, 8.615, 7.917], [0.231, 2.296, 13.267], [4.087, 6.137, 14.328], [7.287, -0.129, 10.061], [5.556, 5.339, 5.482], [1.045, 4.351, 6.142], [3.602, 10.095, 10.188], [8.348, 3.036, 8.482], [1.243, 9.675, 5.756], [7.496, 4.726, 10.393], [1.881, 6.215, 10.934], [0.204, 8.68, 6.532], [3.094, 8.523, 14.284], [7.361, 0.121, 11.68], [2.186, 0.002, 12.466], [0.771, 7.249, 10.348], [4.457, 6.346, 7.601], [6.253, 1.219, 12.105], [3.518, 7.295, 13.31], [7.862, 9.688, 6.702], [9.864, 2.401, 6.445], [1.437, 4.62, 10.736], [4.021, 10.445, 8.642], [7.293, 3.114, 6.034], [2.915, 6.08, 5.508], [1.1, 3.096, 10.117], [3.371, 5.82, 8.664], [4.822, 3.277, 6.952], [7.117, 3.914, 9.062], [8.849, 0.7, 12.07], [1.555, 5.878, 6.398], [6.053, 7.92, 11.764], [3.652, 4.265, 9.081], [3.831, 10.454, 5.521], [1.917, 5.953, 7.979], [3.85, 1.557, 8.731], [6.113, 4.17, 6.48], [2.223, 0.252, 10.88], [6.407, 7.942, 10.163], [7.771, 8.184, 18.086], [6.019, 3.635, 13.155], [1.891, 1.73, 6.374], [5.171, 9.845, 7.66], [2.095, 1.876, 10.595], [8.015, 0.734, 7.19], [0.844, 2.901, 6.879], [7.707, 0.843, 15.882], [9.223, 9.119, 6.024], [2.683, 10.059, 7.806], [0.941, 3.118, 8.492], [0.172, 8.638, 9.734], [7.598, 8.852, 9.521], [2.395, 0.167, 6.319], [2.282, 6.596, 12.468], [6.967, 9.165, 12.358], [8.362, 2.306, 7.011], [0.908, 9.936, 10.356], [4.749, 7.971, 5.602], [0.517, 7.113, 6.141], [4.431, 6.442, 5.987], [9.088, 8.517, 10.083], [0.293, 8.938, 8.139], [10.174, 2.604, 10.701], [5.069, 9.499, 6.061], [1.419, 9.774, 16.536], [6.468, 1.524, 20.224], [0.416, 1.077, 16.857], [3.782, 8.567, 22.502], [4.899, 6.818, 22.791], [6.264, -0.185, 24.264], [2.879, 8.525, 18.692], [3.78, 5.072, 22.503], [4.897, -0.183, 22.788], [0.382, 8.446, 14.701], [2.68, 2.039, 17.774], [7.563, 8.561, 23.892], [3.782, 1.569, 22.501], [10.42, 6.904, 20.644], [9.032, 5.064, 22.503], [6.308, 1.561, 22.305], [8.707, -0.189, 24.314], [5.37, 8.698, 18.515], [6.67, 8.699, 20.188], [2.314, 8.565, 23.896], [1.1, 4.991, 20.206], [3.458, 3.319, 24.315], [7.32, 1.878, 17.051], [5.108, 1.666, 18.714], [8.707, 3.31, 24.313], [4.897, 3.32, 22.789], [8.712, 6.813, 24.32], [7.559, 1.56, 23.89], [3.933, -0.147, 18.66], [4.653, 1.691, 14.226], [9.284, 0.46, 15.905], [2.312, 1.568, 23.891], [3.961, 6.837, 18.947], [1.016, 3.318, 24.265], [9.034, 8.561, 22.502], [1.285, 8.656, 20.128], [7.768, 6.921, 20.385], [10.151, 6.813, 22.794], [10.147, 3.312, 22.79], [1.063, 8.556, 22.312], [7.562, 5.062, 23.892], [10.51, 5.036, 14.62], [3.725, 1.868, 15.984], [3.463, 6.82, 24.322], [0.903, 1.586, 20.216], [5.213, 6.822, 20.549], [4.861, 3.71, 16.559], [7.605, -0.102, 20.055], [6.31, 8.559, 22.308], [6.27, 6.813, 24.265], [3.882, 3.346, 18.946], [2.307, 3.316, 20.113], [6.266, 3.316, 24.263], [2.311, 5.068, 23.895], [7.277, 1.532, 14.466], [1.058, 1.561, 22.307], [7.837, 4.405, 15.834], [6.859, 3.753, 17.536], [6.31, 5.063, 22.307], [4.145, 0.088, 16.663], [1.06, 5.062, 22.309], [10.365, 3.34, 20.74], [10.329, 1.367, 18.614], [3.458, -0.181, 24.314], [9.031, 1.56, 22.499], [2.187, 6.695, 16.24], [1.02, 6.812, 24.27], [1.016, -0.183, 24.264], [10.542, -0.288, 20.726], [6.698, 5.145, 20.23], [5.087, -0.245, 20.576], [10.148, -0.188, 22.79], [5.061, 3.289, 20.721], [1.75, 9.91, 14.287], [8.461, 5.814, 13.343], [0.866, 3.416, 14.716], [9.718, 6.827, 16.558], [7.803, 5.358, 18.37], [0.82, 7.931, 16.483], [6.846, 9.933, 16.067], [6.344, 6.405, 12.218], [1.886, 1.385, 15.146], [4.93, 6.79, 16.863], [0.059, 5.256, 18.605], [10.519, 2.952, 16.234], [5.384, 4.862, 18.765], [2.346, 0.136, 19.857], [3.083, 5.126, 17.994], [7.307, 7.152, 15.535], [8.727, 5.843, 15.194], [6.469, 8.259, 16.813], [3.708, 5.424, 16.095], [7.276, 4.75, 12.288], [0.233, 8.261, 18.389], [9.276, 6.724, 18.857], [7.361, 3.208, 19.55], [8.496, 3.298, 12.484], [2.64, 3.941, 15.248], [2.44, 6.599, 20.216]]}, "run_times": ["melt and quench of 2 cells with the learned potential PET-MAD, 64 runs (171 atoms): 2,105 to 7,622 s each on 4 vCPUs (AMD EPYC, Intel Xeon).", "r²SCAN relaxation, 127 runs (171 atoms): 131 to 678 s each on 16 vCPUs (AMD EPYC, Intel Xeon).", "HSE06 single point, 4 runs (171 atoms): 549 to 724 s each on 16 vCPUs (AMD EPYC)."]}